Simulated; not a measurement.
{"series": "Responses to fields and strains: GaN with 8 Mg on cation sites and 8 X on cation sites, in a cell of 48 formula units, as a film at +2% strain", "what_changes": "the element X", "about": "These values are gathered from the members' own records, and the series may have further members that aren't given here. A pair of members is compared in the methods that have both. The methods disagree on it if two put it in opposite orders, each by more than any stated margin, and it's otherwise too close to tell if one is within that margin. Signs are counted likewise. A percentage is null where the mean size is within the margin. Agreement between methods doesn't show that they're right.", "quantities": [{"quantity": "the wurtzite phase's static permittivity along c", "methods_and_checks": ["DFT, for one domain at 0 K, from structures that the learned potential PET-MAD proposed. Each functional has its own relaxations. Against measurements, the static permittivity of stress-free cells in r²SCAN+rVV10 had errors of +0 to +1% (2 values) in GaN."], "members": [{"member": "Ti", "r²SCAN+rVV10": 13.26, "r²SCAN": 13.32, "PBEsol": 14.29, "LDA": 13.86}, {"member": "Zr", "r²SCAN+rVV10": 14.97, "r²SCAN": 14.87, "PBEsol": 15.99, "LDA": 15.79}, {"member": "Hf", "r²SCAN+rVV10": 13.69, "r²SCAN": 13.57, "PBEsol": 14.56, "LDA": 14.28}, {"member": "Si", "r²SCAN+rVV10": 10.72, "r²SCAN": 10.79, "PBEsol": 11.45, "LDA": 11.0}], "agreement": {"margin": 0.05, "all methods": {"on_each_member's_sign": {"agree": 4, "disagree": 0}, "on_each_pair's_order": {"agree": 6, "disagree": 0}}, "r²SCAN against r²SCAN+rVV10": {"on_each_member's_sign": {"agree": 4, "disagree": 0}, "on_each_pair's_order": {"agree": 6, "disagree": 0}, "mean_difference": -0.0225, "mean_absolute_difference_as_percent_of_the_mean_size": 0.7, "mean_absolute_difference_in_changes_between_members_as_percent_of_their_mean_size": 5.5}, "PBEsol against r²SCAN+rVV10": {"on_each_member's_sign": {"agree": 4, "disagree": 0}, "on_each_pair's_order": {"agree": 6, "disagree": 0}, "mean_difference": 0.912, "mean_absolute_difference_as_percent_of_the_mean_size": 6.9, "mean_absolute_difference_in_changes_between_members_as_percent_of_their_mean_size": 8.0}, "LDA against r²SCAN+rVV10": {"on_each_member's_sign": {"agree": 4, "disagree": 0}, "on_each_pair's_order": {"agree": 6, "disagree": 0}, "mean_difference": 0.572, "mean_absolute_difference_as_percent_of_the_mean_size": 4.4, "mean_absolute_difference_in_changes_between_members_as_percent_of_their_mean_size": 12.4}}}, {"quantity": "the wurtzite phase's e33, in C/m²", "methods_and_checks": ["DFT, for one domain at 0 K, from structures that the learned potential PET-MAD proposed. Each functional has its own relaxations. This quantity wasn't checked against measurements in GaN."], "members": [{"member": "Ti", "r²SCAN+rVV10": 1.64, "r²SCAN": 1.54, "PBEsol": 1.63, "LDA": 1.73}, {"member": "Zr", "r²SCAN+rVV10": 2.43, "r²SCAN": 2.31, "PBEsol": 2.46, "LDA": 2.62}, {"member": "Hf", "r²SCAN+rVV10": 2.34, "r²SCAN": 2.19, "PBEsol": 2.3, "LDA": 2.46}, {"member": "Si", "r²SCAN+rVV10": 1.23, "r²SCAN": 1.16, "PBEsol": 1.21, "LDA": 1.28}], "agreement": {"margin": 0.015, "all methods": {"on_each_member's_sign": {"agree": 4, "disagree": 0}, "on_each_pair's_order": {"agree": 6, "disagree": 0}}, "r²SCAN against r²SCAN+rVV10": {"on_each_member's_sign": {"agree": 4, "disagree": 0}, "on_each_pair's_order": {"agree": 6, "disagree": 0}, "mean_difference": -0.11, "mean_absolute_difference_as_percent_of_the_mean_size": 5.8, "mean_absolute_difference_in_changes_between_members_as_percent_of_their_mean_size": 6.0}, "PBEsol against r²SCAN+rVV10": {"on_each_member's_sign": {"agree": 4, "disagree": 0}, "on_each_pair's_order": {"agree": 6, "disagree": 0}, "mean_difference": -0.01, "mean_absolute_difference_as_percent_of_the_mean_size": 1.3, "mean_absolute_difference_in_changes_between_members_as_percent_of_their_mean_size": 5.1}, "LDA against r²SCAN+rVV10": {"on_each_member's_sign": {"agree": 4, "disagree": 0}, "on_each_pair's_order": {"agree": 6, "disagree": 0}, "mean_difference": 0.113, "mean_absolute_difference_as_percent_of_the_mean_size": 5.9, "mean_absolute_difference_in_changes_between_members_as_percent_of_their_mean_size": 10.5}}}, {"quantity": "the wurtzite phase's d33 with its plane clamped, in pm/V", "methods_and_checks": ["DFT, for one domain at 0 K, from structures that the learned potential PET-MAD proposed. Each functional has its own relaxations. This quantity wasn't checked against measurements in GaN."], "members": [{"member": "Ti", "r²SCAN+rVV10": 6.67, "r²SCAN": 6.26, "PBEsol": 7.06, "LDA": 7.15}, {"member": "Zr", "r²SCAN+rVV10": 11.81, "r²SCAN": 11.18, "PBEsol": 12.95, "LDA": 13.08}, {"member": "Hf", "r²SCAN+rVV10": 11.33, "r²SCAN": 10.5, "PBEsol": 11.89, "LDA": 12.15}, {"member": "Si", "r²SCAN+rVV10": 3.84, "r²SCAN": 3.66, "PBEsol": 4.05, "LDA": 4.01}], "agreement": {"margin": 0.05, "all methods": {"on_each_member's_sign": {"agree": 4, "disagree": 0}, "on_each_pair's_order": {"agree": 6, "disagree": 0}}, "r²SCAN against r²SCAN+rVV10": {"on_each_member's_sign": {"agree": 4, "disagree": 0}, "on_each_pair's_order": {"agree": 6, "disagree": 0}, "mean_difference": -0.513, "mean_absolute_difference_as_percent_of_the_mean_size": 6.1, "mean_absolute_difference_in_changes_between_members_as_percent_of_their_mean_size": 7.6}, "PBEsol against r²SCAN+rVV10": {"on_each_member's_sign": {"agree": 4, "disagree": 0}, "on_each_pair's_order": {"agree": 6, "disagree": 0}, "mean_difference": 0.575, "mean_absolute_difference_as_percent_of_the_mean_size": 6.8, "mean_absolute_difference_in_changes_between_members_as_percent_of_their_mean_size": 10.4}, "LDA against r²SCAN+rVV10": {"on_each_member's_sign": {"agree": 4, "disagree": 0}, "on_each_pair's_order": {"agree": 6, "disagree": 0}, "mean_difference": 0.685, "mean_absolute_difference_as_percent_of_the_mean_size": 8.1, "mean_absolute_difference_in_changes_between_members_as_percent_of_their_mean_size": 12.7}}}, {"quantity": "the wurtzite phase's thickness coupling kt², in %", "methods_and_checks": ["DFT, for one domain at 0 K, from structures that the learned potential PET-MAD proposed. Each functional has its own relaxations. This quantity wasn't checked against measurements in GaN."], "members": [{"member": "Ti", "r²SCAN+rVV10": 8.5, "r²SCAN": 7.6, "PBEsol": 8.3, "LDA": 9.2}, {"member": "Zr", "r²SCAN+rVV10": 17.8, "r²SCAN": 16.4, "PBEsol": 18.3, "LDA": 19.7}, {"member": "Hf", "r²SCAN+rVV10": 17.9, "r²SCAN": 16.1, "PBEsol": 17.5, "LDA": 19.1}, {"member": "Si", "r²SCAN+rVV10": 4.7, "r²SCAN": 4.3, "PBEsol": 4.6, "LDA": 5.0}], "agreement": {"margin": 0.15, "all methods": {"on_each_member's_sign": {"agree": 4, "disagree": 0}, "on_each_pair's_order": {"agree": 5, "disagree": 0, "too_close_to_tell": 1}}, "r²SCAN against r²SCAN+rVV10": {"on_each_member's_sign": {"agree": 4, "disagree": 0}, "on_each_pair's_order": {"agree": 5, "disagree": 0, "too_close_to_tell": 1}, "mean_difference": -1.12, "mean_absolute_difference_as_percent_of_the_mean_size": 9.2, "mean_absolute_difference_in_changes_between_members_as_percent_of_their_mean_size": 9.6}, "PBEsol against r²SCAN+rVV10": {"on_each_member's_sign": {"agree": 4, "disagree": 0}, "on_each_pair's_order": {"agree": 5, "disagree": 0, "too_close_to_tell": 1}, "mean_difference": -0.05, "mean_absolute_difference_as_percent_of_the_mean_size": 2.5, "mean_absolute_difference_in_changes_between_members_as_percent_of_their_mean_size": 5.7}, "LDA against r²SCAN+rVV10": {"on_each_member's_sign": {"agree": 4, "disagree": 0}, "on_each_pair's_order": {"agree": 5, "disagree": 0, "too_close_to_tell": 1}, "mean_difference": 1.03, "mean_absolute_difference_as_percent_of_the_mean_size": 8.4, "mean_absolute_difference_in_changes_between_members_as_percent_of_their_mean_size": 10.8}}}, {"quantity": "the wurtzite phase's C33, in GPa", "methods_and_checks": ["DFT, for one domain at 0 K, from structures that the learned potential PET-MAD proposed. Each functional has its own relaxations. Against measurements, the stiffness of stress-free cells in r²SCAN+rVV10 had errors of −2 to +5% (5 values) in GaN."], "members": [{"member": "Ti", "r²SCAN+rVV10": 245.0, "r²SCAN": 246.0, "PBEsol": 230.0, "LDA": 243.0}, {"member": "Zr", "r²SCAN+rVV10": 206.0, "r²SCAN": 206.0, "PBEsol": 190.0, "LDA": 200.0}, {"member": "Hf", "r²SCAN+rVV10": 206.0, "r²SCAN": 209.0, "PBEsol": 193.0, "LDA": 203.0}, {"member": "Si", "r²SCAN+rVV10": 319.0, "r²SCAN": 317.0, "PBEsol": 300.0, "LDA": 320.0}], "agreement": {"margin": 1.5, "all methods": {"on_each_member's_sign": {"agree": 4, "disagree": 0}, "on_each_pair's_order": {"agree": 5, "disagree": 0, "too_close_to_tell": 1}}, "r²SCAN against r²SCAN+rVV10": {"on_each_member's_sign": {"agree": 4, "disagree": 0}, "on_each_pair's_order": {"agree": 5, "disagree": 0, "too_close_to_tell": 1}, "mean_difference": 0.5, "mean_absolute_difference_as_percent_of_the_mean_size": 0.6, "mean_absolute_difference_in_changes_between_members_as_percent_of_their_mean_size": 4.2}, "PBEsol against r²SCAN+rVV10": {"on_each_member's_sign": {"agree": 4, "disagree": 0}, "on_each_pair's_order": {"agree": 5, "disagree": 0, "too_close_to_tell": 1}, "mean_difference": -15.8, "mean_absolute_difference_as_percent_of_the_mean_size": 6.5, "mean_absolute_difference_in_changes_between_members_as_percent_of_their_mean_size": 5.0}, "LDA against r²SCAN+rVV10": {"on_each_member's_sign": {"agree": 4, "disagree": 0}, "on_each_pair's_order": {"agree": 5, "disagree": 0, "too_close_to_tell": 1}, "mean_difference": -2.5, "mean_absolute_difference_as_percent_of_the_mean_size": 1.2, "mean_absolute_difference_in_changes_between_members_as_percent_of_their_mean_size": 5.8}}}]}